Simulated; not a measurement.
{"property": "core-level binding energies and their shifts (XPS)", "surface": "bare Ir(111)", "species": "SiHMe3 (trimethylsilane), after a reaction on the surface. It is split into C3H9Si (bonded to the surface's Ir) and H (bonded to the surface's Ir). Within the adsorbate 1 Si–H bond opened.", "series": ["Core levels of the products of the adsorption of trimethylsilyl compounds, Me3SiX, on bare Ir(111), changing the group X", "Core levels of the products of the adsorption of the methylsilanes on bare Ir(111), changing the number of methyl groups", "Core levels of the products of the adsorption of SiHMe3 on the close-packed faces of bare metals, changing the metal"], "slab": "The slab was cut from the bulk crystal, with 4 atomic layers. The lowest 2 are held at the bulk's places. Here its cell has 64 Ir, Si, 10 H and 3 C in all, on 1.02 nm², which makes 0.98 of the added species per nm².", "definition": "A binding energy is the energy that takes one electron out of that atom's core shell, with the other electrons relaxed and the nuclei held, as in the main line of an X-ray photoelectron spectrum (XPS). It counts from the Fermi level. For a shift from a gas, the clean face's work function is added. A shift is this line less the other, so that a positive one is a higher binding energy. Its initial-state part is the change in the depth of the shell's Kohn–Sham level without a hole, and its final-state part is the rest, which is negative where the hole is better screened. Satellites, multiplets and vibrations are left out.", "method": "Plane-wave PAW DFT in VASP 6.6.1, in r²SCAN, RPBE and PBEsol, all on that one structure, with a cutoff of 450 eV, real-space projectors, Gaussian smearing of 0.15 eV, a shifted 3×3 mesh, and the Coulomb kernel cut off across the vacuum. The PAW files are Ir, Si_GW, H and C. Each energy is the difference of two self-consistent total energies, with and without the hole (ΔSCF). The hole is spherical and has no spin, and the rest of the core is frozen. The runs have no spin. The electron goes to the Fermi level. Our own classical correction, for a charge and its mirror image with the calculated dipole, takes out the repulsion of the hole's periodic images. Charges are Bader's, from critic2, and count the hole's own. They're only a rough guide to a shift, since a hole makes its atom's basin swell, and the border between two atoms of one element moves easily. So a species' gain of Bader electrons overstates what the hole draws from the slab, most of all where its atom is bonded to the surface. A bond here is a distance within about 0.4 Å of the sum of two covalent radii. For H that is 0.3 Å, so a line's fragment may be named without an H that bridges to the surface.", "scale": "The calculation gives only differences, so each functional is made to match one measured line of each element, which no shift depends on: Si 2p3/2 at 107.1 eV in SiH4 gas (our estimate from the 107.3 eV that Ozaki et al., 2016 give for Si 2p, which we take for the doublet's centre); C 1s at 290.84 eV in CH4 gas (as given by Wang and Chong, 2025); Ir 4f7/2 at 60.8 eV from the Fermi level in iridium (as given by the X-Ray Data Booklet).", "known_errors": "Our lab check was on faces of metals, clean and with atoms or small molecules. r²SCAN missed 19 measured shifts of the substrate's own top atoms by 0.07 eV on average, or 20% of their mean size (RPBE by 0.06 eV and PBEsol by 0.06 eV), and by 0.1 at most, and had the right sign in 15 of the 15 of 0.2 eV or more. It missed 34 binding energies by 0.20 eV on average, or 0.05% (RPBE by 0.26 eV and PBEsol by 0.27 eV), and by 0.7 at most. In a change of those from one species or surface to another it missed by 0.29 eV, or 23% of the changes' mean size. That met our own marks. It had no case like this one, with such a species on this sort of substrate, so these values' errors may be larger. On the molecules by which we chose the PAW files, r²SCAN's shifts differed on average from those of all-electron PySCF, whose whole core relaxes, by 0.18 eV for Si (7%; 6 molecules; 0.11 eV in the final-state part alone) and 0.05 eV for C (1%; 10 molecules; 0.03 eV in the final-state part alone). No all-electron calculation has tested the frozen core of Ir. In tests on Al, Cu or Ru, a line moved by 0.02 eV on average and 0.07 at most with the holes twice as far apart, at the same coverage (6 holes, in PBEsol); by 0.01 eV on average and 0.02 at most with a finer k-mesh (6 holes, in PBEsol); by 0.04 eV on average and 0.14 at most with a cutoff of 600 eV and exact projectors (6 holes, in r²SCAN). At the top of a tall species the holes' distance moved one by 0.11 eV. No thicker slab of a metal was tested. No shift of a surface species from a free molecule was checked against measurements, and such a one also has the error of the face's vacuum level. The lines are for this coverage, and include the field of the species in the other cells. In three PBEsol tests outside metals, a quarter of the coverage moved a line by 0.14 to 0.37 eV, or 14 to 27% of the species' change to the vacuum level. A line also depends on its structure: bonds 0.02 Å shorter moved one molecule's Hf 4f by 0.22 eV.", "substrate": {"about": "Its own lines are of a hole in a supercell of 64 atoms of the bulk crystal, at the slab's calculated lattice. The scales' crystals have lattices of their own, so even a pure metal's line can differ a little from the one that sets its scale.", "binding_energy_eV": {"Ir 4f7/2": {"r²SCAN": 60.81, "RPBE": 60.81, "PBEsol": 60.81}}, "clean_face's_work_function_eV": {"r²SCAN": 5.56, "RPBE": 5.35, "PBEsol": 5.64}, "work_function_with_the_species_in_r²SCAN_eV": 5.04}, "lines": [{"line": "Si 2p3/2", "atom": "Si1", "which_is": "Si in C3H9Si, bonded to 3 C, and to Ir of the surface", "atoms_like_it_with_itself": 1, "bond_lengths_ang": {"C": [1.88, 1.88, 1.88], "surface Ir": [2.43]}, "height_over_the_clean_face's_outermost_heavy_atom_ang": 2.6, "binding_energy_eV": {"r²SCAN": 98.97, "RPBE": 99.05, "PBEsol": 99.04}, "shifts": [{"from": "free SiHMe3's Si bonded to H and 3 C", "eV": {"r²SCAN": -1.43, "RPBE": -1.52, "PBEsol": -1.31}, "initial-state_part_in_r²SCAN_eV": 1.18, "final-state_part_in_r²SCAN_eV": -2.61}], "in_r²SCAN": {"bader_charge_without_and_with_the_hole_e": [2.53, 1.45], "species'_gain_of_bader_electrons_with_the_hole": 1.01, "correction_for_the_hole's_images_already_included_eV": -0.05}}, {"line": "C 1s", "atom": "C2", "which_is": "C in C3H9Si, bonded to 3 H and Si", "atoms_like_it_with_itself": 3, "bond_lengths_ang": {"H": [1.09, 1.1, 1.1], "Si": [1.88]}, "height_over_the_clean_face's_outermost_heavy_atom_ang": 3.3, "binding_energy_eV": {"r²SCAN": 282.96, "RPBE": 283.04, "PBEsol": 282.96}, "shifts": [{"from": "free SiHMe3's C bonded to 3 H and Si", "eV": {"r²SCAN": -1.41, "RPBE": -1.51, "PBEsol": -1.38}, "initial-state_part_in_r²SCAN_eV": 0.68, "final-state_part_in_r²SCAN_eV": -2.09}], "in_r²SCAN": {"bader_charge_without_and_with_the_hole_e": [-0.73, -1.4], "species'_gain_of_bader_electrons_with_the_hole": 0.48, "range_of_the_like_atoms'_initial-state_shifts_from_this_one_eV": [0.0, 0.08], "correction_for_the_hole's_images_already_included_eV": -0.12}}, {"line": "Ir 4f7/2", "atom": "Ir3", "which_is": "surface Ir bonded to H and 9 Ir, and to Si of the species", "atoms_like_it_with_itself": 1, "bond_lengths_ang": {"H": [1.8], "Ir": "2.69 to 2.82", "species Si": [2.43]}, "height_over_the_clean_face's_outermost_heavy_atom_ang": 0.2, "binding_energy_eV": {"r²SCAN": 60.42, "RPBE": 60.42, "PBEsol": 60.4}, "shifts": [{"from": "the substrate's own line", "eV": {"r²SCAN": -0.39, "RPBE": -0.39, "PBEsol": -0.41}, "initial-state_part_in_r²SCAN_eV": -0.57, "final-state_part_in_r²SCAN_eV": 0.18}], "in_r²SCAN": {"bader_charge_without_and_with_the_hole_e": [-0.47, -0.58], "correction_for_the_hole's_images_already_included_eV": 0.0}}, {"line": "Ir 4f7/2", "atom": "Ir4", "which_is": "surface Ir bonded to H and 9 Ir", "atoms_like_it_with_itself": 2, "bond_lengths_ang": {"H": [1.91], "Ir": "2.67 to 2.81"}, "height_over_the_clean_face's_outermost_heavy_atom_ang": 0.0, "binding_energy_eV": {"r²SCAN": 60.31, "RPBE": 60.32, "PBEsol": 60.33}, "shifts": [{"from": "the substrate's own line", "eV": {"r²SCAN": -0.5, "RPBE": -0.49, "PBEsol": -0.48}, "initial-state_part_in_r²SCAN_eV": -0.5, "final-state_part_in_r²SCAN_eV": 0.0}], "in_r²SCAN": {"bader_charge_without_and_with_the_hole_e": [-0.03, -0.19], "correction_for_the_hole's_images_already_included_eV": 0.0}}], "agreement_of_the_functionals": {"shifts_whose_sign_they_agree_on": 4, "shifts_whose_sign_they_disagree_on": 0, "their_mean_span": "0.10 eV, or 11% of the shifts' mean size"}, "clean_face's_top_atoms'_binding_energies_in_r²SCAN_eV": ["Ir bonded to 9 Ir, 0.0 Å deep: 60.34", "Ir bonded to 12 Ir, 2.2 Å deep: 60.96"], "structure": {"about": "In Å, with z along the outward normal. The atoms with lines are numbered, and the rest of the species and the slab's nearest atoms follow.", "cell_ang": [[10.844, 0.0, 0.0], [-5.422, 9.391, 0.0], [0.0, 0.0, 21.0]], "atoms": ["Si1 0.00 0.00 0.00", "C2 1.47 0.90 0.74", "Ir3 0.36 -0.22 -2.40", "Ir4 3.16 -0.24 -2.56", "H 2.41 0.37 0.55", "H 1.34 0.98 1.83", "H 1.57 1.91 0.34", "C -0.09 -1.72 0.75", "H 0.82 -2.30 0.55", "H -0.94 -2.29 0.36", "H -0.21 -1.64 1.83", "C -1.54 0.92 0.57", "H -2.47 0.44 0.24", "H -1.53 0.92 1.67", "H -1.56 1.96 0.23", "H 1.74 -1.02 -1.56", "Ir 4.47 0.53 -4.75", "Ir 5.83 -0.25 -2.58", "Ir 4.48 2.10 -2.58", "Ir -0.95 2.12 -2.58", "Ir -2.32 -0.25 -2.58", "Ir 1.76 0.52 -4.73", "Ir 3.12 -1.81 -4.74", "Ir 4.49 -2.61 -2.57", "Ir 1.77 2.12 -2.57", "Ir -0.96 -2.61 -2.57", "Ir -0.93 0.53 -4.73", "Ir 1.78 -2.64 -2.56", "Ir 0.42 -1.80 -4.73", "Ir 7.18 2.10 -2.58"]}, "run_times": ["the ground state of a slab in VASP, in PBEsol and then RPBE and then r²SCAN (78 atoms): 2,779 s on 16 vCPUs (AMD EPYC).", "a core hole of a slab in VASP, in PBEsol and then RPBE and then r²SCAN, 4 runs (78 atoms): 1,898 to 3,935 s each on 16 vCPUs (AMD EPYC, Intel Xeon)."]}